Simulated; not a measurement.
{"formula": "NaTl3Np2Te6", "space_group": "C2/m", "property": "electric field gradients and quadrupole couplings", "method": {"name": "r²SCAN+rVV10", "program": "dft", "known_error": "In our tests on 74 crystals, none a known magnet or with a U, 83 quadrupole couplings lay typically 10% from the measured ones, but small ones can be far off, and in four salts with nearly degenerate d orbitals Fe's Mössbauer splittings were mostly 1.6 to 3 times too large."}, "notes": ["The gradients are for atoms at rest. Vzz is the tensor's principal value of largest size. A coupling is the size of eQVzz/h, for the isotope's tabulated quadrupole moment Q (Stone, IAEA, INDC(NDS)-0833, 2021). A site's number counts its element's sites in the structure's order.", "Spin–orbit coupling is left out, which can move the gradients at and beside Tl, Np and Te. In our tests it moved some heavy elements' by next to nothing, and Bi's in Bi₂Se₃ by over half.", "We haven't compared a gradient at Tl1 and Tl2 with measurement, so the known error doesn't cover it.", "The gradients are those of the magnetic state, whose order, uneven filling of the orbitals or slight distortion can give a site a gradient or an asymmetry that the structure's symmetry forbids. Where it makes a site's atoms differ, the largest is given. An NQR line leaves out the hyperfine field of that order, which would split it.", "The remaining notes are on the crystal's structure and ground state.", "A partly filled 5f shell has several states in r²SCAN, and a calculation can end in one that is up to 0.1 eV per atom above the lowest, with another gap and another ranking of the magnetic orders.", "The ground state's moments on neptunium are the spins alone, without the orbital moments that spin–orbit coupling brings. The real moments on neptunium, and their order, may be quite different, or they may vanish.", "With moments on an open 5f shell, the gap in r²SCAN+rVV10 was typically one to two thirds of HSE06's in our tests, both without spin–orbit coupling, which may narrow them.", "With spin–orbit coupling a gap in r²SCAN+rVV10 is usually too narrow, so it needn't be nearer the real one than the gap without.", "r²SCAN+rVV10 can choose the wrong magnetic order, or give one to a crystal that really has none."], "structure": {"cell": {"a": 7.755, "b": 13.37, "c": 8.409, "beta": 107.61}, "sites": [["Na", "2a", 0, 0, 0], ["Tl", "2d", 0, 0.5, 0.5], ["Tl", "4h", 0, 0.159, 0.5], ["Np", "4g", 0, 0.3318, 0], ["Te", "4i", 0.2804, 0, 0.7895], ["Te", "8j", 0.249, 0.3235, 0.7774]], "relaxed_in": "r²SCAN+rVV10", "starting_structure": "a calculated one from the Alexandria database"}, "values": {"sites": {"Na": {"Vzz_1e21_V_per_m2": -0.183, "asymmetry": 0.61, "Vzz_axis": "at 12° to its shortest bond (to Te)", "isotope": "23Na", "quadrupole_coupling_size_MHz": 0.461, "highest_NQR_line_MHz": 0.244}, "Tl1": {"Vzz_1e21_V_per_m2": -10.1, "asymmetry": 0.12}, "Tl2": {"Vzz_1e21_V_per_m2": 6.23, "asymmetry": 0.52}, "Np": {"Vzz_1e21_V_per_m2": null}, "Te1": {"Vzz_1e21_V_per_m2": 5.9, "asymmetry": 0.23}, "Te2": {"Vzz_1e21_V_per_m2": 5.62, "asymmetry": 0.08}}}, "ground_state": {"method": "r²SCAN+rVV10", "program": "dft", "energy_above_hull_meV_per_atom": 37, "magnetic_order": "antiferromagnetic"}, "notes_on_the_results": {"notes": ["In 10²¹ V/m², Vzz comes out as −1.24 (asymmetry 0.52) at Np. That isn't given as a value, since the f shell may be partly filled, and this calculation can't be relied on for which of its orbitals are filled."]}, "run_times": {"this_property": ["r²SCAN+rVV10 single point with electric field gradients (12 atoms, 100 k-points, spin-polarised): 57 s on 16 vCPUs (AMD EPYC)."]}}